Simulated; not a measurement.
{"formula": "RbCrP2Se2S5", "space_group": "C2", "property": "band gap", "method": {"name": "HSE06, without phonons or spin–orbit coupling", "program": "dft", "known_error": "In our tests on 44 magnetic insulators of 3d metals, HSE06 missed the measured gap, mostly an edge of absorption, by 0.7 eV on average, and was usually too wide."}, "notes": ["Whether the gap is direct is judged in the zone of the magnetic cell, which is twice as large as the crystal's primitive cell and folds its bands.", "HSE06 can open a false gap in a magnetic chalcogenide, pnictide or intermetallic compound of V, Cr, Fe, Co or Ni that is really a metal, or make a real gap far too wide: in one of our tests three times the measured one.", "Excitations within a partly filled d shell can absorb light far below this gap.", "The remaining notes are on the crystal's structure and ground state.", "r²SCAN+rVV10 can choose the wrong magnetic order, or give one to a crystal that really has none."], "structure": {"cell": {"a": 8.691, "b": 9.669, "c": 6.504, "beta": 99.92}, "sites": [["Rb", "2a", 0, 0, 0], ["Cr", "2b", 0, 0.5601, 0.5], ["P", "4c", 0.2006, 0.2166, 0.5776], ["Se", "4c", 0.1877, 0.7379, 0.6963], ["S", "2b", 0, 0.0855, 0.5], ["S", "4c", 0.1475, 0.3876, 0.7283], ["S", "4c", 0.1551, 0.5904, 0.2288]], "relaxed_in": "r²SCAN+rVV10", "starting_structure": "a calculated one from the Open Quantum Materials Database"}, "values": {"band_gap_eV": 2.81, "gap_type": "direct", "least_direct_gap_eV": 2.81}, "ground_state": {"method": "r²SCAN+rVV10", "program": "dft", "energy_above_hull_meV_per_atom": 0, "band_gap_eV": 2.0, "magnetic_order": "antiferromagnetic"}, "run_times": {"this_property": ["HSE06 single point with band energies (22 atoms, 20 k-points, bands at 7 k-points, spin-polarised): 54 s on 32 vCPUs (Intel Xeon)."]}}